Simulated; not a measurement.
{"formula": "Y3InO", "space_group": "I4/mmm", "property": "magnetic moments under pressure", "method": {"name": "r²SCAN, from cells of slightly less and more volume with the shape and atoms relaxed, at 0 K", "program": "dft", "known_error": "In our tests of r²SCAN on three strongly magnetic metals, the net moment's fall with pressure was within 12% of the measured one in two of them, but three times too small in YFe₂, and in 29 crystals whose d ln m/d ln V was 1 or more, another meta-GGA found no magnetic order in half, and typically differed by a factor of two in the rest."}, "caution": "The crystal's structure or ground state is in some doubt; see the notes after the results.", "values": {"log_moment_slope_with_log_volume": 0.59, "hydrostatic_bulk_modulus_GPa": 72.9}, "structure": {"cell": {"a": 4.609, "c": 21.981}, "sites": [["Y", "4c", 0, 0.5, 0], ["Y", "4d", 0, 0.5, 0.25], ["Y", "4e", 0, 0, 0.1245], ["In", "4e", 0, 0, 0.3847], ["O", "4e", 0, 0, 0.2256]], "relaxed_in": "r²SCAN", "starting_structure": "a calculated one from the Alexandria database"}, "ground_state": {"method": "r²SCAN", "program": "dft", "energy_above_hull_meV_per_atom": 64, "magnetic_order": "ferromagnetic", "kind_of_order_is_decided_in_this_method": false}, "notes_on_the_results": {"notes": ["With 2% less and more volume (steps of 0.02 in ln V), and the shape and atoms relaxed, in the same magnetic order, the pressure changes by +1.52 and −1.40 GPa, which is a bulk modulus of 72.9 GPa. Each 1% of volume changes a by 0.30% and c by 0.41%.", "The integral of the spin density's size, which is 0.17 μB per atom, changes by −1.20% when squeezed and by +1.18% when stretched, so d ln m/d ln V is 0.59. The net moment changes by −0.005 and +0.005 μB per formula unit.", "The remaining notes are on the crystal's structure and ground state.", "Another structure of this formula, one built by analogy with a form of Pr₃InO, in space group Pm-3m, lies 50 meV per atom below the crystal.", "The magnetic order is undecided, since the lowest states are too close to rank with confidence. DFT often gives a metal weak moments that the real one lacks, so this one's may not be real."]}, "run_times": {"this_property": ["r²SCAN relaxation in a fixed cell, 5 runs (10 atoms, 512 k-points, spin-polarised): from 17 s to 52 s (both of those: 3 steps) on 16 vCPUs, summing to 2.8 min."]}}